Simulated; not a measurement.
{"material": "I4/mcm Zr₂Ni(211) on Im-3m Nb(110)", "family": "joints between two conductors", "design": {"substrate": "Nb", "film": "Zr2Ni", "fit": 1}, "method": "One abrupt interface between two stoichiometric slabs in vacuum, at 0 K, with the film strained to the substrate. Each crystal was relaxed beforehand in r²SCAN+rVV10 in VASP. The learned potential PET-MAD ranked its faces and endings, and with D3 chose the arrangement, and but for a ferromagnet set the film's thinning and inner displacements and each slab's far face, which DFT holds as they are. r²SCAN+rVV10 in our DFT code (PAW, 480 eV, dipole correction) relaxed up to 6 Å on each side of the interface, and the same atoms of each slab alone, for up to three pairs of endings. The values are those of the pair with the highest work of separation less what its two cuts cost in the potential.", "check_against_measurements": {"summary": "The works were compared with published values for 30 pairs. The 6 pairs of solid elements, whose values rest on estimated surface energies, were 0.27 J/m² off (root mean square), but the 24 of a metal on a carbide, nitride or boride, mostly measured as liquid drops and then raised by 28% (the median by which the solid metals' calculated surface energies exceed their liquids' measured surface tensions), were 1.3 J/m² too high on average, and their differences hardly beat predicting none (1.15 against 1.26 J/m²). The work functions of 41 faces, nearly all of elements, were 0.31 eV off, and 0.11 eV too low on average. Works between other compounds, and the distance, are unchecked. About a fifth of the library was added after this comparison: most of its magnets, ordered alloys and semimetals, every crystal of over 24 atoms, and those with Pr, Nd or a noble gas.", "properties": {"work of separation": {"bar": "missed, with an error in a change of 1.18 J/m², against a bar of 0.45 and 1.44 for predicting no change", "least_change_taken_as_resolved": "1.45 J/m²"}, "contact potential": {"bar": "missed, with an error in a change of 0.41 eV, against a bar of 0.30 and 0.82 for predicting no change", "least_change_taken_as_resolved": "0.45 eV"}}}, "known_limit": "Where a line on other endings gives only their values, their warnings weren't printed. Such an ending may have a field, charge in its bands, next to no gap or rearranged atoms, as about half of those in a test of junctions did.", "warnings": ["Nothing tests whether the two crystals would react, or whether this interface could be grown. Other faces, endings or oxygen contents can give very different values."], "substrate": {"formula": "Nb", "space_group": "Im-3m", "lattice_lengths_A": [3.294, 3.294, 3.294], "face": "(110)", "cells_in_the_ending": 1, "outer_planes_before_relaxing": "Nb, Nb at 2.3 Å", "bare_work_function_eV": 4.71}, "film": {"formula": "Zr2Ni", "space_group": "I4/mcm", "lattice_lengths_A": [6.451, 6.451, 5.235], "face": "(211)", "cells_in_the_ending": 1, "outer_planes_before_relaxing": "ZrNi, Zr₂ at 0.6 Å, ZrNi at 1.2 Å, ZrNi at 2.6 Å", "bare_work_function_eV": 3.92}, "fit": "1 cell of Zr₂Ni(211) on 6 of Nb(110), with [1-1-1] along [1-13], in 46.0 Å² and 60 atoms; the film is strained by +4.1% and +2.6% in the plane and −4.3% along its normal", "values": {"work_of_separation_J_per_m2": 3.99, "shortest_distance_across_A": 2.48, "contact_potential_eV": -0.79}, "standard_errors": {}, "definitions": {"work_of_separation_J_per_m2": "The energy to part the interface into two relaxed slabs, with the film still strained.", "shortest_distance_across_A": "The shortest distance between an atom of the substrate and one of the film.", "contact_potential_eV": "The film's work function less the substrate's, on the bare faces that join."}, "search": ["the learned potential PET-MAD, with D3's dispersion, relaxed 30 placings of 3 pairs of endings, and has a work of separation of 4.17 J/m² for this one", "Zr₂Ni ends, before relaxing and in one cell of its face, in ZrNi, Zr₂ at 0.6 Å, ZrNi at 1.2 Å, ZrNi at 2.6 Å"], "other_endings": ["in the same DFT with Zr₂Ni ending in Ni, ZrNi at 1.4 Å, Zr₂ at 1.9 Å, ZrNi at 2.4 Å, which ranks 0.15 J/m² behind: contact potential −1.18 eV and work of separation 3.99 J/m²", "in the same DFT with Zr₂Ni ending in Zr, Zr₂ at 0.4 Å, ZrNi at 0.9 Å, ZrNi at 2.4 Å, which ranks 0.51 J/m² behind: contact potential −1.10 eV and work of separation 3.63 J/m²"], "bonding": "shortest distance across 2.48 Å (Ni–Nb, the film's atom first); contacts within 1.17 times their covalent radii and 0.7 Å of both atoms' shortest: Ni–Nb 10.9 per nm² at 2.48–3.02 Å, Zr–Nb 28.2 per nm² at 2.71–3.56 Å", "structure": {"cell_A": [[0.951, 5.379, 0.0], [-8.559, 0.0, 0.0], [0.0, 0.0, 35.84]], "symbols": "Nb Nb Nb Nb Nb Nb Nb Nb Nb Nb Nb Nb Nb Nb Nb Nb Nb Nb Nb Nb Nb Nb Nb Nb Nb Nb Nb Nb Nb Nb Ni Zr Zr Zr Zr Ni Ni Zr Zr Zr Zr Ni Ni Zr Zr Zr Zr Ni Ni Zr Zr Zr Zr Ni Ni Zr Zr Zr Zr Ni", "substrate_atoms": 30, "positions_from_the_learned_potential_A": [[-4.76, 5.38, 6.98], [-4.76, 1.34, 9.21], [-5.71, -0.0, 11.56], [-4.75, 1.32, 13.89], [-4.79, 5.31, 16.22], [-6.66, 2.69, 6.98], [-5.71, 4.03, 9.21], [-6.66, 2.69, 11.56], [-5.7, 4.05, 13.88], [-6.64, 2.66, 16.13], [-1.9, 5.38, 6.98], [-1.9, 1.34, 9.21], [-2.85, -0.0, 11.56], [-1.89, 1.34, 13.9], [-1.97, 5.32, 16.18], [-3.81, 2.69, 6.98], [-2.86, 4.03, 9.21], [-3.8, 2.69, 11.56], [-2.84, 4.01, 13.89], [-3.84, 2.58, 16.13], [0.95, 5.38, 6.98], [-7.61, 1.34, 9.21], [0.0, 0.0, 11.56], [-7.62, 1.36, 13.89], [-0.01, 0.03, 16.11], [-0.95, 2.69, 6.98], [-0.0, 4.03, 9.21], [-0.95, 2.69, 11.56], [-0.02, 4.03, 13.89], [-0.91, 2.75, 16.37], [-8.07, 0.24, 28.86], [-3.06, 3.64, 28.62], [-5.58, 1.19, 28.32], [0.48, 3.02, 28.35], [-2.17, 0.61, 27.9], [-5.5, 3.88, 27.88], [-3.84, 2.32, 26.62], [-8.11, 0.32, 26.39], [-1.23, 3.34, 26.01], [-3.79, 5.09, 25.93], [-6.44, 2.75, 25.55], [-2.15, 0.71, 25.33], [0.46, 4.44, 24.13], [-3.83, 2.4, 23.92], [-6.47, 0.05, 23.52], [-0.44, 1.81, 23.51], [-2.14, 4.83, 23.11], [-6.44, 2.78, 22.9], [-4.77, 1.14, 21.66], [0.45, 4.47, 21.48], [-2.15, 2.14, 21.13], [-4.77, 3.87, 21.1], [-7.38, 1.54, 20.66], [-2.15, 4.94, 20.53], [-0.48, 3.23, 19.14], [-4.84, 1.21, 18.9], [-6.41, 4.11, 18.61], [-1.56, 0.6, 18.64], [-3.05, 3.7, 18.5], [-7.58, 1.46, 18.08]], "relaxed_positions_A": [[-4.76, 5.38, 6.98], [-4.76, 1.34, 9.21], [-5.71, 0.0, 11.56], [-4.75, 1.31, 13.89], [-4.78, 5.29, 16.23], [-6.66, 2.69, 6.98], [-5.71, 4.03, 9.21], [-6.66, 2.69, 11.56], [-5.71, 4.04, 13.86], [-6.62, 2.67, 16.1], [-1.9, 5.38, 6.98], [-1.9, 1.34, 9.21], [-2.85, 0.0, 11.56], [-1.89, 1.34, 13.89], [-1.98, 5.34, 16.18], [-3.81, 2.69, 6.98], [-2.86, 4.03, 9.21], [-3.8, 2.69, 11.56], [-2.83, 4.0, 13.87], [-3.81, 2.59, 16.13], [0.95, 5.38, 6.98], [-7.61, 1.34, 9.21], [0.0, 0.0, 11.56], [-7.62, 1.35, 13.87], [-0.04, -0.02, 16.1], [-0.95, 2.69, 6.98], [-0.0, 4.03, 9.21], [-0.95, 2.69, 11.56], [-0.02, 4.03, 13.87], [-0.92, 2.75, 16.37], [-8.13, 0.25, 28.8], [-3.12, 3.65, 28.57], [-5.63, 1.2, 28.27], [0.43, 3.03, 28.29], [-2.23, 0.62, 27.84], [-5.56, 3.89, 27.82], [-3.89, 2.33, 26.57], [-8.17, 0.33, 26.33], [-1.29, 3.35, 25.95], [-3.84, 5.1, 25.88], [-6.49, 2.76, 25.49], [-2.21, 0.72, 25.28], [0.4, 4.45, 24.08], [-3.88, 2.41, 23.87], [-6.53, 0.06, 23.47], [-0.49, 1.82, 23.46], [-2.19, 4.84, 23.05], [-6.49, 2.8, 22.86], [-4.83, 1.14, 21.63], [0.41, 4.47, 21.44], [-2.17, 2.16, 21.11], [-4.81, 3.88, 21.09], [-7.43, 1.54, 20.65], [-2.18, 4.95, 20.49], [-0.49, 3.26, 19.08], [-4.86, 1.19, 18.92], [-6.39, 4.11, 18.62], [-1.55, 0.59, 18.65], [-3.1, 3.68, 18.5], [-7.59, 1.46, 18.04]], "largest_force_eV_per_A": 0.033}, "run_times": ["structure search with the learned potential PET-MAD and D3 (60 atoms): 143 s on 16 vCPUs (AMD EPYC).", "r²SCAN+rVV10 relaxation of a slab in our DFT code, 7 runs (30 to 60 atoms): 24 to 156 s each on 16 vCPUs (AMD EPYC).", "r²SCAN+rVV10 single point of a slab in our DFT code, 7 runs (30 to 60 atoms): 10 to 128 s each on 16 vCPUs (AMD EPYC, Intel Xeon)."]}